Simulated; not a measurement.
{"formula": "ZnPt(CN)6", "space_group": "Fm-3m", "property": "relaxed structure and formation energy", "method": {"name": "r²SCAN", "program": "dft", "known_error": "On compounds other than oxides and halides in our tests, it missed measured formation enthalpies by 0.06 eV per atom and volumes by 1.6% on average. Its competing phases and elements may have used one too. Put on one zero, their energies agreed within 0.13 meV per atom in nine of ten, but about one magnetic run in fifty ended in another state."}, "notes": ["A learned potential took the relaxation's first steps, and DFT finished it. No distortion of lower symmetry was looked for, except any that an order of spins or orbitals brings, so the crystal may be unstable against one.", "The values with spin–orbit coupling rest on a further run, with no atom moved. All the others leave it out.", "The hull is built from a list of measured and predicted phases of these elements, in the same method. Most of those were relaxed by a learned potential and then loosely by DFT, which in a few left the potential's cell as it was.", "In our tests the cohesive energies of 22 transition metals missed by 0.4 eV per atom on average, and a compound carries its elements' errors in proportion.", "Our list of phases has no other structure of this formula, so none was compared.", "The relaxed crystal is itself among the listed phases, one from the Materials Project.", "The gap in r²SCAN is typically 20 to 30% too narrow, by our tests."], "values": {"formation_energy_eV_per_atom": 0.294, "energy_above_hull_meV_per_atom": 391, "cohesive_energy_eV_per_atom": 5.53, "band_gap_eV": 5.44, "gap_is_direct": false, "least_direct_gap_eV": 5.6, "density_g_per_cm3": 2.34, "volume_Å3_per_atom": 21.08, "magnetic_order": "none", "formation_energy_with_spin_orbit_eV_per_atom": 0.291, "band_gap_with_spin_orbit_eV": 5.43, "least_direct_gap_with_spin_orbit_eV": 5.57, "dimensions_of_bonding": 3, "is_polar": false, "nearest_neighbours_Å": {"C–N": 1.15, "Pt–C": 2.01, "Zn–N": 2.12}, "neighbours": {"Zn": "6 N at 2.12 Å [ZnN₆ octahedron]", "Pt": "6 C at 2.01 Å [PtC₆ octahedron]", "C": "1 N at 1.15 Å and 1 Pt at 2.01 Å (N–C–Pt 180°)", "N": "1 C at 1.15 Å and 1 Zn at 2.12 Å (C–N–Zn 180°)"}, "lowest_mixture_of_other_formulas": [{"formula": "N2", "space_group": "Pa-3", "share_of_atoms": 0.429, "formation_energy_eV_per_atom": -0.016, "structure_is_from": "the Materials Project"}, {"formula": "C", "share_of_atoms": 0.429}, {"formula": "PtZn", "space_group": "P4/mmm", "share_of_atoms": 0.143, "formation_energy_eV_per_atom": -0.632, "structure_is_from": "the Materials Project"}], "energy_above_that_mixture_meV_per_atom": 391}, "structure": {"cell": {"a": 10.569}, "sites": [["Zn", "4a", 0, 0, 0], ["Pt", "4b", 0.5, 0.5, 0.5], ["C", "24e", 0.3099, 0, 0], ["N", "24e", 0.201, 0, 0]], "relaxed_in": "r²SCAN", "before_relaxation": {"source": "a calculated one from the Materials Cloud three-dimensional crystals database, as copied in the data set Massive Atomic Diversity", "space_group": "Fm-3m", "cell": {"a": 10.539}, "sites": [["Zn", "4a", 0, 0, 0], ["Pt", "4b", 0.5, 0.5, 0.5], ["C", "24e", 0.3103, 0, 0], ["N", "24e", 0.2003, 0, 0]]}}, "notes_on_the_results": {"notes": ["The formation energy is relative to hcp Zn, fcc Pt, graphite and N₂ molecules.", "No moments survive from a start with parallel spins.", "The band gap is indirect, from L to X. The least direct gap lies at a point near k = (0.62, 0.43, 0). Here k is in the reciprocal axes of the conventional cell."]}, "run_times": {"relaxation_and_ground_state": ["r²SCAN single point, 3 runs (14 atoms): from 6 s (3×3×3 k-mesh) to 9 s (3×3×3 k-mesh, spin-polarised) on 4 vCPUs (AMD EPYC), summing to 23 s.", "r²SCAN relaxation (14 atoms, 3×3×3 k-mesh, 5 steps): 9 s on 4 vCPUs (AMD EPYC).", "r²SCAN single point with band energies, 3 runs (14 atoms, 3×3×3 k-mesh): from 7 s (bands at 10 k-points) to 9 s (bands at 22 k-points) on 4 vCPUs (AMD EPYC), summing to 24 s.", "r²SCAN+SOC single point with band energies (14 atoms, 3×3×3 k-mesh, bands at 9 k-points): 6 s on 16 vCPUs (AMD EPYC).", "Together these used 5.3 vCPU-minutes."]}}